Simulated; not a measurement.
{"formula": "BaSn2F6", "space_group": "C2/c", "property": "Bader charges", "method": {"name": "r²SCAN, with Bader's analysis of the density", "program": "our DFT code", "known_error": "In our tests on over 100 crystals, our DFT code's and VASP's mean charges of an element differed by 0.01 e in the median, and by about 0.3 e at most, in perchlorates, where our DFT code's match a calculation with all the electrons."}, "notes": ["A Bader charge is not an oxidation state: in a salt it's usually smaller, and in an alloy it also counts how the atoms share the space.", "Our own script averages the atoms' charges, and gives any maximum of the density on a bond between two like atoms of a non-metal or metalloid to those atoms.", "The values leave out spin–orbit coupling.", "The remaining notes are on the crystal's structure and ground state.", "The gap of a halide in r²SCAN is typically 25 to 35% too narrow, by our tests."], "values": {"mean_charges_e": {"Ba": 1.75, "Sn": 1.55, "F": -0.81}, "mean_basin_volumes_Å3": {"Ba": 24.8, "Sn": 22.0, "F": 14.5}}, "structure": {"cell": {"a": 11.524, "b": 9.323, "c": 7.519, "beta": 129.46}, "sites": [["Ba", "4e", 0, 0.1535, 0.25], ["Sn", "8f", 0.1652, 0.4007, 0.0291], ["F", "8f", 0.112, 0.0768, 0.6885], ["F", "8f", 0.1938, 0.3906, 0.4365], ["F", "8f", 0.2481, 0.1611, 0.1347]], "relaxed_in": "r²SCAN", "starting_structure": "a calculated one from the Alexandria database"}, "ground_state": {"method": "r²SCAN", "program": "our DFT code", "energy_above_hull_meV_per_atom": 30, "magnetic_order": "none"}, "notes_on_the_results": {"notes": ["The remaining notes are on the crystal's structure and ground state.", "Another structure of this formula, one built by analogy in space group P-1, lies 24 meV per atom below the crystal."]}, "run_times": {"this_property": ["Our DFT code, r²SCAN single point with Bader charges (18 atoms, 5×5×5 k-mesh): 12 s on 16 vCPUs (AMD EPYC)."]}}